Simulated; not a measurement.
{"formula": "Fe3NiAs8", "space_group": "P2/m", "property": "relaxed structure and formation energy", "method": {"name": "r²SCAN", "program": "dft", "known_error": "On magnetic metals in our tests, it missed measured formation enthalpies by 0.08 eV per atom and volumes by 2% on average. Its competing phases and elements may have used any of our builds. Put on one zero, their energies agreed within 0.13 meV per atom in nine of ten, but about one magnetic run in fifty ended in another state."}, "notes": ["A learned potential took the relaxation's first steps, and DFT finished it. No distortion of lower symmetry was looked for, except any that an order of spins or orbitals brings, so the crystal may be unstable against one.", "The hull is built from a list of measured and predicted phases of these elements, in the same method. Most of those were relaxed by a learned potential and then loosely by DFT, which in a few left the potential's cell as it was.", "In our tests the cohesive energies of 22 transition metals missed by 0.4 eV per atom on average, and a compound carries its elements' errors in proportion.", "The states at the Fermi level are averaged over about 0.1 eV.", "A label such as Fe1 counts that element's sites, in the structure's order.", "Our list of phases has no other structure of this formula, so none was compared.", "The relaxed crystal is itself among the listed phases, one from the Materials Project.", "r²SCAN puts the magnetic metals Cr, Fe and Co too low in energy beside many of their compounds, so one that has been made can seem unstable, most of all where that element is among its competing phases. In our tests, the formation energies of CoSb, Co₂P, Zr₂Co, HfCo₂, FeGe, FeSi and Cr₃Si lay about 0.1 to 0.2 eV per atom above measured ones, but those of Pt's alloys with Cr or Fe (CrPt₃, FePt, FePt₃ and Fe₃Pt) lay about as far below.", "r²SCAN can give a metal moments that are too large, or that the real one lacks, and can choose the wrong order."], "caution": "Some of these results are doubtful; see the notes after them.", "values": {"formation_energy_eV_per_atom": -0.172, "energy_above_hull_meV_per_atom": 3, "cohesive_energy_eV_per_atom": 3.64, "band_gap_eV": 0.0, "states_at_fermi_level_per_eV_per_atom": 0.22, "unenhanced_sommerfeld_coefficient_mJ_per_K2_per_mol_of_atoms": 0.51, "density_g_per_cm3": 7.35, "volume_Å3_per_atom": 15.54, "magnetic_order": "ferrimagnetic", "kind_of_order_is_decided_in_this_method": false, "net_moment_μB_per_formula_unit": 0.04, "dimensions_of_bonding": 3, "is_polar": false, "nearest_neighbours_Å": {"Fe–As": 2.32, "Ni–As": 2.39}, "neighbours": {"Fe1": "6 As at 2.39 Å [FeAs₆ octahedron, angles 78 to 102°]", "Fe2": "6 As (1 at 2.32, 4 at 2.36 and 1 at 2.37 Å) [FeAs₆ octahedron, angles 79 to 100°]", "Ni": "6 As (4 at 2.39 and 2 at 2.40 Å) [NiAs₆ octahedron, angles 78 to 102°]", "As1": "2 Fe at 2.36 Å, 1 Ni at 2.40 Å and 1 As at 2.48 Å", "As2 and As3": "3 Fe at 2.36 to 2.39 Å and 1 As at 2.48 to 2.49 Å", "As4": "1 Fe at 2.32 Å, 2 Ni at 2.39 Å and 1 As at 2.48 Å"}, "shortest_distances_of_other_pairs_Å": {"Fe–Fe": 3.02, "Ni–Ni": 3.02}, "lowest_mixture_of_other_formulas": [{"formula": "FeAs2", "space_group": "Pnnm", "share_of_atoms": 0.5, "formation_energy_eV_per_atom": -0.134, "structure_is_from": "the Materials Project"}, {"formula": "FeNiAs4", "space_group": "P2/m", "share_of_atoms": 0.5, "formation_energy_eV_per_atom": -0.216, "structure_is_from": "the Materials Project"}], "energy_above_that_mixture_meV_per_atom": 3}, "structure": {"cell": {"a": 5.187, "b": 3.019, "c": 11.913, "beta": 90.11}, "sites": [["Fe", "1a", 0, 0, 0], ["Fe", "2n", 0.4986, 0.5, 0.7479], ["Ni", "1c", 0, 0, 0.5], ["As", "2m", 0.1835, 0, 0.3148], ["As", "2m", 0.1866, 0, 0.8168], ["As", "2n", 0.3198, 0.5, 0.0691], ["As", "2n", 0.3214, 0.5, 0.5691]], "relaxed_in": "r²SCAN", "before_relaxation": {"source": "a calculated one from the Materials Project", "space_group": "P2/m", "cell": {"a": 5.198, "b": 2.979, "c": 11.877, "beta": 90.07}, "sites": [["Fe", "1a", 0, 0, 0], ["Fe", "2n", 0.4991, 0.5, 0.7486], ["Ni", "1c", 0, 0, 0.5], ["As", "2m", 0.1824, 0, 0.3138], ["As", "2m", 0.1856, 0, 0.8192], ["As", "2n", 0.3192, 0.5, 0.0687], ["As", "2n", 0.3227, 0.5, 0.5698]]}}, "notes_on_the_results": {"notes": ["Through its 6 As, Fe1 shares edges with 2 Fe, and corners with 8 Fe (Fe–As–Fe 126 to 127°). Through its 6 As, Fe2 shares edges with 2 Fe, and corners with 4 Fe (Fe–As–Fe 126 to 127°) and 4 Ni. Through its 6 As, Ni shares edges with 2 Ni, and corners with 8 Fe.", "The formation energy is relative to ferromagnetic bcc Fe, ferromagnetic fcc Ni and black As (not its usual form).", "The magnetic order is undecided, since the lowest states are too close to rank with confidence."]}, "run_times": {"relaxation_and_ground_state": ["The learned potential PET-OMat, first guess at the structure, which DFT may not use (12 atoms): 9 s on 4 vCPUs (AMD EPYC).", "r²SCAN single point, 3 runs (12 atoms): from 14 s (240 k-points, light settings) to 26 s (48 k-points, spin-polarised) on 4 vCPUs (AMD EPYC), summing to 59 s.", "r²SCAN single point, 39 runs (spin-polarised): from 12 s (12 atoms, 240 k-points, light settings) to 7.4 min (48 atoms, 160 k-points) on 16 vCPUs (AMD EPYC), summing to 39 min.", "r²SCAN relaxation, 13 runs (spin-polarised): from 29 s (12 atoms, 180 k-points, 7 steps) to 3.0 min (48 atoms, 64 k-points, 6 steps) on 16 vCPUs (AMD EPYC), summing to 16 min.", "r²SCAN single point with band energies (12 atoms, 640 k-points, bands at 329 k-points, spin-polarised): 49 s on 16 vCPUs (AMD EPYC).", "Together these used 15 vCPU-hours."]}}